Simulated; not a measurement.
{"series": "The resistance that guests add to the Σ17 (530)[001] symmetric tilt boundary of W (bcc)", "what_changes": "the guest", "about": "These values are gathered from the members' own records, and the series may have further members that aren't given here. A pair of members is compared in the methods that have both. The methods disagree on it if two put it in opposite orders, each by more than any stated margin, and it's otherwise too close to tell if one is within that margin. Signs are counted likewise. A percentage is null where the mean size is within the margin. Agreement between methods doesn't show that they're right.", "quantities": [{"quantity": "the added specific resistance at 1.14 guests per nm², in fΩ m²", "methods_and_checks": ["Landauer transmission from plane-wave DFT, in r²SCAN, PBEsol, LAK (the meta-GGA of Lebeda, Aschebrock and Kümmel) and PBEsol+SOC (with spin–orbit coupling), across one flat, ordered boundary that r²SCAN relaxed from potentials' proposals. The resistance leaves out the perfect crystals' ballistic one. We found no usable measurement of what a known amount of an impurity adds to a boundary's resistance. On elemental metals' clean boundaries this method missed its lab check, as in earlier studies, since real polycrystals resisted up to several times as much. The guests are an ordered array, relaxed from the lowest site that a dilute search found."], "members": [{"member": "B", "note": "The clean boundary has 1.55 fΩ m² in r²SCAN. In r²SCAN and PBEsol and LAK and PBEsol+SOC this cell or the clean one lacks the second, refined self-consistent run, so their difference is less sure. In the transmission's longer slab r²SCAN leaves a force of 0.13 eV/Å on a relaxed atom.", "r²SCAN": -0.15, "PBEsol": -0.12, "LAK": -0.16, "PBEsol+SOC": -0.08}, {"member": "C", "note": "The clean boundary has 1.55 fΩ m² in r²SCAN. In r²SCAN and PBEsol and LAK and PBEsol+SOC this cell or the clean one lacks the second, refined self-consistent run, so their difference is less sure. In the transmission's longer slab r²SCAN leaves a force of 0.13 eV/Å on a relaxed atom.", "r²SCAN": -0.21, "PBEsol": -0.18, "LAK": -0.22, "PBEsol+SOC": -0.15}, {"member": "Cl", "note": "The clean boundary has 1.55 fΩ m² in r²SCAN. In r²SCAN and PBEsol and LAK and PBEsol+SOC this cell or the clean one lacks the second, refined self-consistent run, so their difference is less sure. In the transmission's longer slab r²SCAN leaves a force of 0.13 eV/Å on a relaxed atom.", "r²SCAN": -0.06, "PBEsol": -0.03, "LAK": -0.05, "PBEsol+SOC": -0.04}, {"member": "F", "note": "The clean boundary has 1.54 fΩ m² in r²SCAN. In r²SCAN and PBEsol and LAK and PBEsol+SOC this cell or the clean one lacks the second, refined self-consistent run, so their difference is less sure. In the transmission's longer slab r²SCAN leaves a force of 0.13 eV/Å on a relaxed atom.", "r²SCAN": -0.13, "PBEsol": -0.1, "LAK": -0.11, "PBEsol+SOC": -0.06}, {"member": "N", "note": "The clean boundary has 1.55 fΩ m² in r²SCAN. In r²SCAN and PBEsol and LAK and PBEsol+SOC this cell or the clean one lacks the second, refined self-consistent run, so their difference is less sure. In the transmission's longer slab r²SCAN leaves a force of 0.13 eV/Å on a relaxed atom.", "r²SCAN": 0.01, "PBEsol": -0.01, "LAK": 0.05, "PBEsol+SOC": 0.0}, {"member": "O", "note": "The clean boundary has 1.55 fΩ m² in r²SCAN. From its start at the searched site the grains slid by 0.1 Å, and neighbours' distances changed by up to 0.6 Å. So the boundary has changed its form, and the added resistance includes that. In r²SCAN and PBEsol and LAK and PBEsol+SOC this cell or the clean one lacks the second, refined self-consistent run, so their difference is less sure. In the transmission's longer slab r²SCAN leaves a force of 0.13 eV/Å on a relaxed atom.", "r²SCAN": -0.08, "PBEsol": -0.07, "LAK": -0.08, "PBEsol+SOC": -0.01}, {"member": "Si", "note": "The clean boundary has 1.55 fΩ m² in r²SCAN. In r²SCAN and PBEsol and LAK and PBEsol+SOC this cell or the clean one lacks the second, refined self-consistent run, so their difference is less sure. In the transmission's longer slab r²SCAN leaves a force of 0.13 eV/Å on a relaxed atom.", "r²SCAN": -0.11, "PBEsol": -0.07, "LAK": -0.12, "PBEsol+SOC": -0.03}], "agreement": {"margin": 0.046, "all methods": {"on_each_member's_sign": {"agree": 3, "disagree": 0, "too_close_to_tell": 4}, "on_each_pair's_order": {"agree": 9, "disagree": 0, "too_close_to_tell": 12}}, "PBEsol against r²SCAN": {"on_each_member's_sign": {"agree": 5, "disagree": 0, "too_close_to_tell": 2}, "on_each_pair's_order": {"agree": 13, "disagree": 0, "too_close_to_tell": 8}, "mean_difference": 0.0214, "mean_absolute_difference_as_percent_of_the_mean_size": 25.3, "mean_absolute_difference_in_changes_between_members_as_percent_of_their_mean_size": 24.7}, "LAK against r²SCAN": {"on_each_member's_sign": {"agree": 6, "disagree": 0, "too_close_to_tell": 1}, "on_each_pair's_order": {"agree": 15, "disagree": 0, "too_close_to_tell": 6}, "mean_difference": 0.00571, "mean_absolute_difference_as_percent_of_the_mean_size": 13.3, "mean_absolute_difference_in_changes_between_members_as_percent_of_their_mean_size": 25.8}, "PBEsol+SOC against r²SCAN": {"on_each_member's_sign": {"agree": 3, "disagree": 0, "too_close_to_tell": 4}, "on_each_pair's_order": {"agree": 10, "disagree": 0, "too_close_to_tell": 11}, "mean_difference": 0.0514, "mean_absolute_difference_as_percent_of_the_mean_size": 50.7, "mean_absolute_difference_in_changes_between_members_as_percent_of_their_mean_size": 42.7}}}, {"quantity": "the added specific resistance at 3.42 guests per nm², in fΩ m²", "methods_and_checks": ["Landauer transmission from plane-wave DFT, in r²SCAN, PBEsol, LAK (the meta-GGA of Lebeda, Aschebrock and Kümmel) and PBEsol+SOC (with spin–orbit coupling), across one flat, ordered boundary that r²SCAN relaxed from potentials' proposals. The resistance leaves out the perfect crystals' ballistic one. We found no usable measurement of what a known amount of an impurity adds to a boundary's resistance. On elemental metals' clean boundaries this method missed its lab check, as in earlier studies, since real polycrystals resisted up to several times as much. The guests are an ordered array, relaxed from the lowest site that a dilute search found."], "members": [{"member": "B", "note": "The clean boundary has 1.55 fΩ m² in r²SCAN. From its start at the searched site the grains slid by 0.7 Å, and neighbours' distances changed by up to 0.6 Å. So the boundary has changed its form, and the added resistance includes that. The methods differ by more than twofold on what the guest adds, so its size is unsettled. In r²SCAN and PBEsol and LAK and PBEsol+SOC this cell or the clean one lacks the second, refined self-consistent run, so their difference is less sure. In the transmission's longer slab r²SCAN leaves a force of 0.14 eV/Å on a relaxed atom.", "r²SCAN": -0.12, "PBEsol": -0.06, "LAK": -0.19, "PBEsol+SOC": 0.02}, {"member": "C", "note": "The clean boundary has 1.55 fΩ m² in r²SCAN. From its start at the searched site the grains slid by 0.4 Å, and neighbours' distances changed by up to 0.4 Å. So the boundary has changed its form, and the added resistance includes that. In r²SCAN and PBEsol and LAK and PBEsol+SOC this cell or the clean one lacks the second, refined self-consistent run, so their difference is less sure. In the transmission's longer slab r²SCAN leaves a force of 0.13 eV/Å on a relaxed atom.", "r²SCAN": -0.27, "PBEsol": -0.19, "LAK": -0.39, "PBEsol+SOC": -0.21}, {"member": "Cl", "note": "The clean boundary has 1.55 fΩ m² in r²SCAN. From its start at the searched site the grains slid by 0.5 Å, and neighbours' distances changed by up to 0.3 Å. So the boundary has changed its form, and the added resistance includes that. In r²SCAN and PBEsol and LAK and PBEsol+SOC this cell or the clean one lacks the second, refined self-consistent run, so their difference is less sure. In the transmission's longer slab r²SCAN leaves a force of 0.14 eV/Å on a relaxed atom.", "r²SCAN": 0.31, "PBEsol": 0.29, "LAK": 0.33, "PBEsol+SOC": 0.36}, {"member": "F", "note": "The clean boundary has 1.54 fΩ m² in r²SCAN. From its start at the searched site the grains slid by 0.9 Å, and neighbours' distances changed by up to 1.1 Å. So the boundary has changed its form, and the added resistance includes that. In r²SCAN and PBEsol and LAK and PBEsol+SOC this cell or the clean one lacks the second, refined self-consistent run, so their difference is less sure. In the transmission's longer slab r²SCAN leaves a force of 0.14 eV/Å on a relaxed atom.", "r²SCAN": -0.11, "PBEsol": -0.1, "LAK": -0.02, "PBEsol+SOC": -0.08}, {"member": "N", "note": "The clean boundary has 1.55 fΩ m² in r²SCAN. From its start at the searched site the grains slid by 0.1 Å, and neighbours' distances changed by up to 0.7 Å. So the boundary has changed its form, and the added resistance includes that. The methods differ by more than twofold on what the guest adds, so its size is unsettled. In r²SCAN and PBEsol and LAK and PBEsol+SOC this cell or the clean one lacks the second, refined self-consistent run, so their difference is less sure. In the transmission's longer slab r²SCAN leaves a force of 0.12 eV/Å on a relaxed atom.", "r²SCAN": -0.02, "PBEsol": 0.01, "LAK": -0.1, "PBEsol+SOC": 0.03}, {"member": "O", "note": "The clean boundary has 1.55 fΩ m² in r²SCAN. From its start at the searched site the grains slid by 0.9 Å, and neighbours' distances changed by up to 1.2 Å. So the boundary has changed its form, and the added resistance includes that. The methods differ by more than twofold on what the guest adds, so its size is unsettled. In r²SCAN and PBEsol and LAK and PBEsol+SOC this cell or the clean one lacks the second, refined self-consistent run, so their difference is less sure. In the transmission's longer slab r²SCAN leaves a force of 0.12 eV/Å on a relaxed atom.", "r²SCAN": -0.21, "PBEsol": -0.16, "LAK": -0.25, "PBEsol+SOC": -0.08}, {"member": "Si", "note": "The clean boundary has 1.55 fΩ m² in r²SCAN. From its start at the searched site the grains slid by 0.7 Å, and neighbours' distances changed by up to 0.6 Å. So the boundary has changed its form, and the added resistance includes that. The methods differ by more than twofold on what the guest adds, so its size is unsettled. In r²SCAN and PBEsol and LAK and PBEsol+SOC this cell or the clean one lacks the second, refined self-consistent run, so their difference is less sure. In the transmission's longer slab r²SCAN leaves a force of 0.13 eV/Å on a relaxed atom.", "r²SCAN": -0.03, "PBEsol": 0.0, "LAK": -0.13, "PBEsol+SOC": 0.08}], "agreement": {"margin": 0.046, "all methods": {"on_each_member's_sign": {"agree": 3, "disagree": 1, "too_close_to_tell": 3}, "on_each_pair's_order": {"agree": 14, "disagree": 3, "too_close_to_tell": 4}}, "PBEsol against r²SCAN": {"on_each_member's_sign": {"agree": 5, "disagree": 0, "too_close_to_tell": 2}, "on_each_pair's_order": {"agree": 18, "disagree": 0, "too_close_to_tell": 3}, "mean_difference": 0.0343, "mean_absolute_difference_as_percent_of_the_mean_size": 26.2, "mean_absolute_difference_in_changes_between_members_as_percent_of_their_mean_size": 19.0}, "LAK against r²SCAN": {"on_each_member's_sign": {"agree": 4, "disagree": 0, "too_close_to_tell": 3}, "on_each_pair's_order": {"agree": 17, "disagree": 2, "too_close_to_tell": 2}, "mean_difference": -0.0429, "mean_absolute_difference_as_percent_of_the_mean_size": 48.6, "mean_absolute_difference_in_changes_between_members_as_percent_of_their_mean_size": 41.2}, "PBEsol+SOC against r²SCAN": {"on_each_member's_sign": {"agree": 4, "disagree": 0, "too_close_to_tell": 3}, "on_each_pair's_order": {"agree": 17, "disagree": 0, "too_close_to_tell": 4}, "mean_difference": 0.0814, "mean_absolute_difference_as_percent_of_the_mean_size": 53.3, "mean_absolute_difference_in_changes_between_members_as_percent_of_their_mean_size": 24.9}}}]}